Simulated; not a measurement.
{"formula": "Cs2Cu2ZrSe4", "space_group": "C222", "property": "orbital make-up of the electronic states", "method": {"name": "r²SCAN+rVV10, with Löwdin's projections of the states", "program": "our DFT code", "known_error": "In our tests on 61 crystals, our DFT code and VASP agreed within 0.05 eV on a centre and 1 point on a share nine times in ten, but another choice of orbitals often changes a share by 10 to 60% of itself, and typically moves a centre by 0.1 eV, or by 0.3 for an early metal's d and 0.7 for a metal's p."}, "notes": ["Our DFT code projects the states on free atoms' orbitals, made orthogonal by Löwdin's method, and our own script averages over energy, so counts and shares are approximate.", "A shell's centre is the mean energy of the middle 80% of its filled states, over all its element's atoms, and its marks are the means around their 10% and 90% points. Its count includes its share of the bonds, so a formally empty shell has one too.", "Energies are from the valence-band top, and states are counted down to −12 eV, or −17 for Cs 5p, Zr 4d and Se 4p. A shell may have gaps between its marks, so its centre is a mean and needn't be a level. Weight in a distant band can pull a mark far out, and the centre too.", "The shares of the highest filled and the lowest empty state are means over any states that are degenerate with them. Those within 0.3 eV can differ, since a flatter band nearby can outweigh that state.", "The empty d shell of Cs isn't projected on, so the other atoms' shares take in part of that weight.", "These states are calculated without spin–orbit coupling, which would split Cs 5p and Se 4p.", "The remaining notes are on the crystal's structure and ground state.", "r²SCAN+rVV10 puts Cu's and Ag's filled d levels too high, so such a compound's gap is typically 0.6 to 1.1 eV too narrow, and can close."], "caution": "Some of these results are doubtful; see the notes after them.", "structure": {"cell": {"a": 5.918, "b": 14.398, "c": 5.923}, "sites": [["Cs", "4k", 0.25, 0.25, 0.2579], ["Cu", "2a", 0, 0, 0], ["Cu", "2c", 0.5, 0, 0.5], ["Zr", "2b", 0, 0.5, 0], ["Se", "8l", 0.2461, 0.0952, 0.747]], "relaxed_in": "r²SCAN+rVV10", "starting_structure": "a calculated one, made by putting other elements into a structure from the Materials Project or the Crystallography Open Database and relaxing it with the learned potential PET-OMat"}, "values": {"filled_shells": {"Cs 5p": {"electrons_per_atom": 6.0, "centre_eV": -8.58, "lower_mark_eV": -8.9, "upper_mark_eV": -8.2}, "Cu 3d": {"electrons_per_atom": 9.8, "centre_eV": -1.57, "lower_mark_eV": -3.0, "upper_mark_eV": -0.4}, "Zr 4d": {"electrons_per_atom": 3.0, "centre_eV": null, "lower_mark_eV": null, "upper_mark_eV": -0.7}, "Se 4p": {"electrons_per_atom": 4.8, "centre_eV": -2.42, "lower_mark_eV": -4.0, "upper_mark_eV": -0.4}}, "shares_within_0.3_eV_of_the_valence_band_top_percent": {"Se 4p": 49, "Cu 3d": 43, "Zr 4d": 4, "the rest": 4}, "shares_within_0.3_eV_of_the_conduction_band_bottom_percent": {"Zr 4d": 45, "Se 4p": 12, "Cu 3d": 2, "the rest": 41}, "shares_of_the_highest_filled_state_percent": {"Se 4p": 67, "Cu 3d": 32, "the rest": 2}, "shares_of_the_lowest_empty_state_percent": {"Zr 4d": 42, "Se 4p": 10, "Cu 3d": 1, "the rest": 47}}, "ground_state": {"method": "r²SCAN+rVV10", "program": "our DFT code", "energy_above_hull_meV_per_atom": 13, "magnetic_order": "none"}, "notes_on_the_results": {"notes": ["Part of Zr 4d lies far down, among the s bands, which pull its lower mark down to −8.1 eV, and can pull its centre too, which comes out at −2.47 eV, so neither is given as a value.", "The highest energy at which Cs 5p holds most of the states is −8.18 eV, and the next band begins 3.30 eV above that.", "The rest of the states lies in shells that aren't named, such as most elements' outer s, or in no orbital, as between the atoms. At the conduction-band bottom it is so large that the named shells are a poor description. Most metals' empty p shells aren't projected on, so their neighbours' counts and shares take in part of that weight."]}, "run_times": {"this_property": ["Our DFT code, r²SCAN+rVV10 single point with density of states (9 atoms, 5×5×5 k-mesh, 10×10×10 k-mesh for the density of states): 81 s on 16 vCPUs (Intel Xeon)."]}}